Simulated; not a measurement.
{"formula": "NiRhPdGa", "space_group": "F-43m", "property": "magnetic moments under pressure", "method": {"name": "r²SCAN, from cells of slightly less and more volume with the shape and atoms relaxed, at 0 K", "program": "dft", "known_error": "In our tests of r²SCAN on three strongly magnetic metals, the net moment's fall with pressure was within 12% of the measured one in two of them, but three times too small in YFe₂, and in 29 crystals whose d ln m/d ln V was 1 or more, another meta-GGA found no magnetic order in half, and typically differed by a factor of two in the rest."}, "notes": ["The remaining notes are on the crystal's structure and ground state.", "r²SCAN can give a metal moments that are too large, or that the real one lacks, and can choose the wrong order."], "caution": "Some of these results are doubtful; see the notes after them.", "values": {"log_moment_slope_with_log_volume": 0.98, "hydrostatic_bulk_modulus_GPa": 201}, "structure": {"cell": {"a": 5.958}, "sites": [["Ni", "4a", 0, 0, 0], ["Rh", "4c", 0.25, 0.25, 0.25], ["Pd", "4d", 0.75, 0.75, 0.75], ["Ga", "4b", 0.5, 0.5, 0.5]], "relaxed_in": "r²SCAN", "starting_structure": "a calculated one from the Alexandria database"}, "ground_state": {"method": "r²SCAN", "program": "dft", "energy_above_hull_meV_per_atom": 69, "magnetic_order": "ferromagnetic", "kind_of_order_is_decided_in_this_method": false}, "notes_on_the_results": {"notes": ["With 2% less and more volume (steps of 0.02 in ln V), and the shape and atoms relaxed, in the same magnetic order, the pressure changes by +4.22 and −3.82 GPa, which is a bulk modulus of 201 GPa.", "The integral of the spin density's size, which is 0.32 μB per atom, changes by −1.96% when squeezed and by +1.96% when stretched, so d ln m/d ln V is 0.98. The net moment changes by −0.016 and +0.016 μB per formula unit.", "Its elastic constants didn't settle whether the structure is mechanically stable, and these results are for it with its symmetry kept.", "The remaining notes are on the crystal's structure and ground state.", "The magnetic order is undecided, since the lowest states are too close to rank with confidence.", "A non-collinear magnetic order, of which none was calculated, is likely to be lower."]}, "run_times": {"this_property": ["r²SCAN relaxation in a fixed cell, 3 runs (4 atoms, 16×16×16 k-mesh, spin-polarised, 1 step): 6 to 10 s each on 16 vCPUs, summing to 24 s."]}}